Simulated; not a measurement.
{"title": "an adsorbed WI₃ taking I from the terrace, and leaving as WI₄, on W(110) with 4 I on the cell's terrace", "sort": "a metal adatom's uptake of a ligand, and its desorption", "process": "chemical etching, by neutral molecules or atoms in a vacuum, with no ions, light or solvent", "equation": "*WI₃ + *I → WI₄(g)", "notation": "A star marks an atom or group that is bound to the metal, and (g) one molecule in the gas. The adatom is written with every ligand that touches it, whether or not that also touches the terrace.", "surface": "W(110), with one W adatom as *WI₃, and 4 further I on the terrace in each cell (3.5 per nm²). A learned potential relaxed 240 arrangements, and DFT 3 of the lowest that have just those ligands on the adatom, a further I near it and a whole terrace. The lowest that kept those ligands and the terrace in DFT is used, and another form may be lower.", "series": [{"series": "A metal's adatom takes a ligand from the terrace and desorbs (the element that it takes: I; the atoms of that element that it already has: 3; its other ligands, which are O atoms: 0; the atoms of that element on the cell's terrace: 4)", "what_changes": "the metal and its face", "here": "W on W(110)"}, {"series": "A metal's adatom takes a ligand from the terrace and desorbs (the metal and its face: W on W(110); the atoms of that element that it already has: 3; its other ligands, which are O atoms: 0; the atoms of that element on the cell's terrace: 4)", "what_changes": "the element that it takes", "here": "I"}, {"series": "A metal's adatom takes a ligand from the terrace and desorbs (the metal and its face: W on W(110); the element that it takes: I; its other ligands, which are O atoms: 0; the atoms of that element on the cell's terrace: 4)", "what_changes": "the atoms of that element that it already has", "here": 3}, {"series": "A metal's adatom takes a ligand from the terrace and desorbs (the metal and its face: W on W(110); the element that it takes: I; the atoms of that element that it already has: 3; its other ligands, which are O atoms: 0)", "what_changes": "the atoms of that element on the cell's terrace", "here": 4}], "method": {"slab": "The slab was cut from the bulk crystal, with 4 atomic layers. The lowest 2 are held at the bulk's places. For this record DFT relaxed all but the 32 held atoms of the slab's 72 (W₆₅I₇), in a periodic cell of 10.95 by 10.95 Å at 109° (1.13 nm²) that is 25 Å high.", "dft": "Plane-wave PAW DFT, with a cutoff of 510 eV (around which the plane waves fade out), a 3×3 mesh of k-points centred on Γ, Gaussian smearing of 0.2 eV and a dipole correction. Each gas is one molecule in a box, at the same cutoff. Structures were converged on r²SCAN+rVV10's own forces, to 0.03 eV/Å unless a doubt says otherwise, by our optimiser, in which a learned potential only chooses the next point. Each energy is then a single point with a search for lower electronic states, magnetic ones included. The values in rev-vdW-DF2 and RPBE are such single points on r²SCAN+rVV10's structures, and not those methods' own minima or saddles. RPBE has no dispersion term, so can put a state that dispersion binds, as it does a large adsorbed molecule, far too high.", "search": "Paths were searched with the potential PET-MAD (PET-MAD-S 1.6, learned from r²SCAN without spin), with D3(BJ) added. From 6 choices of reacting atoms it relaxed 378 poses with the bonds half made, tried to climb from 7 of them to saddles, and drove the bonds from 40 other starts, and found 39 paths, repeats included. The choices were of these sorts: with I pulled along the terrace; with I pulled off the terrace. 5 of the lowest paths were then tried in DFT. The record gives the lowest, preferring those without side reactions. Each saddle has a negative curvature in DFT, and was followed down on both sides. A lower path, or another reaction altogether, may exist. Beside those counts, a second search from 43 new starts, with another learned potential, offered DFT two further paths. The path that is given came from it. A further search with the first potential set a terrace's I down all around the group, and pulled it in from 6 places where it came to rest. That gave no path, or none that looked clearly better, for DFT to follow. Lastly, a learned potential tried 5 hops, turns and uptakes, in search of a lower route, with any minima that the terrace's symmetry or an exchange of like atoms relates taken as one. That gave none.", "zero_point_terms": "They are harmonic, from the vibrations of 9 atoms at and around the reacting bonds, with all the others held.", "warnings": "The optimiser's points go through the program's interface for dynamics, which can warn of a trajectory's energy whenever the search jumps to an unrelated structure. A real change of electronic state at a given structure shows against its single point, and is then listed as a doubt."}, "known_errors": ["This sort of step hasn't been checked against measurements. In a related check of 14 measured bonds of H, O, Cl and I atoms to metals, r²SCAN+rVV10 overbound by a mean 12% (28% in the four with a halogen), where RPBE erred by 5%.", "In 25 such steps whose site and path were searched again, from other seeds and harder, the barrier moved by a mean 0.09 eV (16%). It fell by 0.1 to 0.2 eV in four, and rose by 0.1 to 0.5 eV in six. ", "Energies are electronic ones, extrapolated to no smearing, with no zero-point, thermal or entropy terms and no spin–orbit coupling. They hold for this slab and coverage, and the slab's size wasn't varied for this case.", "The adatom stands for one that a step edge, an ion or earlier etching has supplied, and the cost of making it isn't included. Real metals often etch through a thicker reacted layer, or as dimers and trimers, which weren't calculated."], "doubts": ["The leaving molecule has an open shell, for which semilocal DFT without spin–orbit coupling is less sure. That bears only on the energies to the gas.", "Some of these results are doubtful; see the notes after them."], "reacting_bonds": {"mechanism_searched": "The adatom binds one more I, which may also stay bound to the terrace. The path ends at the adsorbed WI₄, if that has a minimum, and the desorption is then given only as an energy.", "bonds_to_form": ["W65–I71"], "bonds_free_to_break_or_stay": ["W55–I71", "W60–I71", "W59–I71"]}, "outcome": "One saddle was found on the path. The step's largest rise is from the surface before the step to the products apart. At the path's end the new ligand is on 2 terrace atoms.", "values": [{"quantity": "barrier", "definition": "The energy of the saddle less that of the surface before the step.", "eV": {"r²SCAN+rVV10": 0.37, "rev-vdW-DF2": 0.3, "RPBE": 0.24}, "agreement": "The slab's 2 methods with dispersion span 0.07 eV, or 19% of r²SCAN+rVV10's value.", "zero_point_term_to_add_eV": {"r²SCAN+rVV10": -0.01}}, {"quantity": "reverse barrier", "definition": "The energy of the saddle less that of the path's end.", "eV": {"r²SCAN+rVV10": 0.03, "rev-vdW-DF2": 0.04, "RPBE": 0.03}, "agreement": "The slab's 2 methods with dispersion span 0.01 eV.", "zero_point_term_to_add_eV": {"r²SCAN+rVV10": 0.0}}, {"quantity": "largest rise", "definition": "Each method's own largest rise from one state to a later one, between the reactants and the products, among the states that it calculated. In r²SCAN+rVV10 it's from the surface before the step to the products apart.", "eV": {"r²SCAN+rVV10": 7.02, "rev-vdW-DF2": 6.66, "RPBE": 4.02}, "agreement": "The slab's 2 methods with dispersion span 0.36 eV, or 5% of r²SCAN+rVV10's value.", "zero_point_term_to_add_eV": {"r²SCAN+rVV10": -0.02}}, {"quantity": "reaction energy", "definition": "The energy of the products apart less that of the surface before the step. It's negative where the step releases energy. The surface after is the lowest of 3 relaxed forms.", "eV": {"r²SCAN+rVV10": 7.02, "rev-vdW-DF2": 6.66, "RPBE": 4.02}, "agreement": "The slab's 2 methods with dispersion agree on the sign, and span 0.36 eV, or 5% of r²SCAN+rVV10's value. RPBE, without dispersion, has the same sign as r²SCAN+rVV10.", "zero_point_term_to_add_eV": {"r²SCAN+rVV10": -0.02}}, {"quantity": "reaction energy before anything leaves", "definition": "The energy of the path's end less that of the surface before the step. The path's end may not be the adsorbed product's lowest form.", "eV": {"r²SCAN+rVV10": 0.33, "rev-vdW-DF2": 0.27, "RPBE": 0.21}, "agreement": "The slab's 2 methods with dispersion agree on the sign, and span 0.06 eV, or 18% of r²SCAN+rVV10's value. RPBE, without dispersion, has the same sign as r²SCAN+rVV10.", "zero_point_term_to_add_eV": {"r²SCAN+rVV10": 0.0}}, {"quantity": "desorption energy of what leaves", "definition": "The energy of the products apart less that of the path's end. It includes the surface's relaxation afterwards, and no barrier to it was searched for. The path's end may not be the adsorbed product's lowest form.", "eV": {"r²SCAN+rVV10": 6.68, "rev-vdW-DF2": 6.4, "RPBE": 3.81}, "agreement": "The slab's 2 methods with dispersion agree on the sign, and span 0.28 eV, or 4% of r²SCAN+rVV10's value. RPBE, without dispersion, has the same sign as r²SCAN+rVV10.", "zero_point_term_to_add_eV": {"r²SCAN+rVV10": -0.02}}, {"quantity": "reaction energy to the lowest adsorbed product found", "definition": "The energy of the lowest adsorbed product found, less that of the surface before the step. It came from a later check, which compared the minima that DFT had already met with any new ones that a learned potential proposed and DFT relaxed. No path to it is given. In it the adatom is on 2 terrace atoms, and has I at 2.75 Å (on 1 terrace atom), I at 2.76 Å (on 1 terrace atom), I at 2.93 Å (on 2 terrace atoms) and I at 3.07 Å (on 3 terrace atoms).", "eV": {"r²SCAN+rVV10": 0.11, "rev-vdW-DF2": 0.05, "RPBE": 0.24}, "agreement": "The slab's 2 methods with dispersion agree on the sign, and span 0.06 eV, or 55% of r²SCAN+rVV10's value. RPBE, without dispersion, has the same sign as r²SCAN+rVV10."}, {"quantity": "desorption energy from the lowest adsorbed product found", "definition": "The energy of the products apart less that of this adsorbed product. No barrier to it was searched for.", "eV": {"r²SCAN+rVV10": 6.91, "rev-vdW-DF2": 6.61, "RPBE": 3.78}, "agreement": "The slab's 2 methods with dispersion agree on the sign, and span 0.30 eV, or 4% of r²SCAN+rVV10's value. RPBE, without dispersion, has the same sign as r²SCAN+rVV10."}], "rate_constants": {"about": "log₁₀ of rates in s⁻¹ over one saddle at one site, by harmonic transition-state theory. Each takes its method's energies, and r²SCAN+rVV10's quantum vibrations of the atoms that the zero-point terms cover, with those under 50 cm⁻¹ raised to that. The spread is that of the methods with dispersion. It isn't the whole error, since tunnelling, other paths, anharmonic motion and the other atoms' entropy are left out. None is given where a barrier is too low for the theory, or from a molecule that the method binds by under 3kT. They haven't been checked against measurements, and aren't rates of growth or etching.", "tables": [{"of": "From the surface before the step over the saddle. The products lie above this saddle, so the whole step can be far slower.", "rates": [{"celsius": 25, "log10_per_second": {"r²SCAN+rVV10": 6.3, "rev-vdW-DF2": 7.4, "RPBE": 8.4}, "spread_in_decades": 1.1}, {"celsius": 250, "log10_per_second": {"r²SCAN+rVV10": 8.9, "rev-vdW-DF2": 9.6, "RPBE": 10.1}, "spread_in_decades": 0.7}, {"celsius": 600, "log10_per_second": {"r²SCAN+rVV10": 10.3, "rev-vdW-DF2": 10.7, "RPBE": 11.1}, "spread_in_decades": 0.4}]}, {"of": "Backwards from the path's end over the saddle.", "rates": [{"celsius": 25, "log10_per_second": {"r²SCAN+rVV10": null, "rev-vdW-DF2": 11.7, "RPBE": null}}, {"celsius": 250, "log10_per_second": {"r²SCAN+rVV10": null, "rev-vdW-DF2": 12.0, "RPBE": null}}, {"celsius": 600, "log10_per_second": {"r²SCAN+rVV10": null, "rev-vdW-DF2": 12.1, "RPBE": null}}]}]}, "notes": ["In the surface after the step the other adsorbed I atoms are in the lowest arrangement that was relaxed for this record, so the energies to the gas include their rearranging."], "states": {"about": "All of these are r²SCAN+rVV10's, unless a key names another method. An atom's number is its place in the cell, and a bonded neighbour is any atom within about 1.3 times the sum of the covalent radii, which at a saddle can be a mere contact. Energies count from the surface before the step, with any arriving gas far away. An imaginary wavenumber is from DFT's curvature along a direction that the optimiser's model gave, so its size is a lower limit. Atoms' moments are Hirshfeld's. Where a molecule has no bound empty level, its LUMO is a state of its box. A d band's centre is taken from 10 eV below the Fermi level to 5 eV above. The dipole is the whole cell's, and is positive where its positive end is on top.", "in_order": [{"state": "the surface before the step", "is": "a minimum", "energy_eV": 0.0, "lengths_Å": {"W65–I71": 4.84, "W55–I71": 2.84, "W60–I71": 2.92, "W59–I71": 2.79}, "bonded_neighbours_Å": {"W55": "10 W at 2.67 to 3.18, I71 2.84", "W59": "10 W at 2.68 to 3.17, I71 2.79", "W60": "10 W at 2.74 to 3.18, I71 2.92, I70 2.97", "W65": "W52 2.56, W53 2.59, W56 2.61, W49 3.23, I66 2.67, I67 2.82, I68 2.92", "I71": "W59 2.79, W55 2.84, W60 2.92"}, "bader_charges_e": {"W55": 0.1, "W59": 0.15, "W60": 0.12, "W65": 0.39, "I71": -0.39}, "work_function_eV": 4.4, "d_band_centres_from_the_fermi_level_eV": {"W55": -0.41, "W59": -0.47, "W60": -0.48, "W65": -0.28}, "dipole_e_Å": 0.43}, {"state": "the path's start", "is": "a minimum", "energy_eV": 0.01, "lengths_Å": {"W65–I71": 4.63, "W55–I71": 2.77, "W60–I71": 2.89, "W59–I71": 2.87}}, {"state": "the saddle", "is": "a saddle", "energy_eV": 0.37, "lengths_Å": {"W65–I71": 3.39, "W55–I71": 2.79, "W60–I71": 3.48, "W59–I71": 4.0}, "angles_deg": {"W55–I71–W65": 105, "W60–I71–W65": 91, "W59–I71–W65": 128}, "imaginary_wavenumber_per_cm": 41, "bonded_neighbours_Å": {"W55": "10 W at 2.66 to 3.19, I71 2.79", "W59": "10 W at 2.67 to 3.17, I72 2.79", "W60": "10 W at 2.67 to 3.18, I70 2.90", "W65": "W53 2.55, W52 2.62, W56 2.66, W49 3.21, I66 2.74, I67 2.89, I68 2.89, I71 3.39", "I71": "W55 2.79, W56 2.85, W65 3.39"}, "bader_charges_e": {"W55": 0.1, "W59": 0.13, "W60": 0.08, "W65": 0.43, "I71": -0.38}, "work_function_eV": 4.56, "dipole_e_Å": 0.33, "other_bonds_since_the_reactants": "W56–I71, W59–I72 and W62–I69 formed, and W62–I72 parted"}, {"state": "the path's end", "is": "a minimum", "energy_eV": 0.33, "lengths_Å": {"W65–I71": 3.03, "W55–I71": 2.87, "W60–I71": 3.85, "W59–I71": 4.35}, "bonded_neighbours_Å": {"W55": "10 W at 2.66 to 3.19, I71 2.87", "W59": "10 W at 2.65 to 3.18, I72 2.79", "W60": "10 W at 2.65 to 3.18, I70 2.86", "W65": "W53 2.56, W56 2.64, W52 2.64, W49 3.34, I66 2.76, I68 2.90, I67 2.91, I71 3.03", "I71": "W56 2.86, W55 2.87, W65 3.03"}, "bader_charges_e": {"W55": 0.09, "W59": 0.11, "W60": 0.07, "W65": 0.46, "I71": -0.38}, "work_function_eV": 4.56, "dipole_e_Å": 0.33, "other_bonds_since_the_reactants": "W56–I71, W59–I72 and W62–I69 formed, and W62–I72 parted"}, {"state": "the surface after the step", "is": "a minimum", "bonded_neighbours_Å": {"W55": "10 W at 2.68 to 3.16", "W59": "10 W at 2.68 to 3.18, I70 2.87", "W60": "10 W at 2.67 to 3.17"}, "bader_charges_e": {"W55": -0.01, "W59": 0.06, "W60": -0.03}, "work_function_eV": 4.2, "dipole_e_Å": 0.55}, {"state": "the leaving gas", "is": "a molecule of WI₄", "lengths_Å": {"W65–I71": 2.58}, "bonded_neighbours_Å": {"W65": "I71 2.58, I67 2.58, I66 2.58, I68 2.58", "I71": "W65 2.58"}, "bader_charges_e": {"W65": 1.27, "I71": -0.32}, "moments_muB": {"molecule": 2.0, "W65": 1.5, "I66": 0.12, "I67": 0.12, "I68": 0.12}, "homo_lumo_gap_eV": {"r²SCAN+rVV10": 1.57}}]}, "structures": {"about": "Positions in Å of the reacting groups and the atoms that hold them, with the vacuum along +z. The minima and saddles are r²SCAN+rVV10's. The slab is periodic in its plane, so two bonded atoms may be printed a cell apart.", "the path's start": "W49 3.69 5.15 12.67; W50 2.75 7.73 12.66; W52 4.53 2.51 12.66; W53 6.45 5.19 12.69; W54 5.47 7.75 12.61; W55 8.20 -0.01 12.63; W56 7.25 2.61 12.75; W59 10.97 -0.01 12.73; W60 10.06 2.59 12.76; W64 1.84 2.60 12.69; W65 5.72 3.63 14.62; I66 6.88 2.91 16.93; I67 4.95 6.31 15.03; I68 3.10 2.55 15.30; I71 9.40 0.85 14.97", "the saddle": "W49 3.69 5.13 12.65; W50 2.75 7.70 12.69; W52 4.55 2.51 12.68; W53 6.45 5.21 12.70; W54 5.47 7.79 12.61; W55 8.24 -0.02 12.65; W56 7.25 2.62 12.76; W59 10.91 0.04 12.66; W60 10.08 2.57 12.69; W64 1.85 2.58 12.70; W65 5.76 3.73 14.65; I66 6.65 4.04 17.23; I67 4.77 6.43 14.97; I68 3.21 2.52 15.30; I71 8.00 1.23 15.13", "the path's end": "W49 3.67 5.13 12.64; W50 2.75 7.70 12.69; W52 4.55 2.52 12.69; W53 6.44 5.20 12.70; W54 5.46 7.79 12.62; W55 8.24 -0.01 12.67; W56 7.29 2.61 12.72; W59 10.90 0.05 12.67; W60 10.09 2.57 12.65; W64 1.86 2.59 12.70; W65 5.86 3.66 14.67; I66 6.83 4.19 17.21; I67 4.80 6.35 14.97; I68 3.28 2.52 15.32; I71 7.54 1.19 15.19"}, "notes_on_the_results": {"doubts": ["By the saddle, W62–I69 formed too. The equation doesn't show that, and the energies include it."]}, "run_times": ["search for an adatom's site with the learned potential PET-MAD and D3(BJ), 2 runs (72 atoms): 313 to 486 s each on 16 vCPUs (AMD EPYC).", "r²SCAN+rVV10 relaxation, with the learned potential PET-MAD choosing the steps, 13 runs (67 to 72 atoms): 151 to 973 s each on 16 vCPUs (AMD EPYC, AMD EPYC 9755, Intel Xeon).", "r²SCAN+rVV10 single point, with a search for lower electronic states, 16 runs (67 to 72 atoms): 525 to 1,852 s each on 16 vCPUs (AMD EPYC, AMD EPYC 9755, Intel Xeon).", "r²SCAN+rVV10 relaxations of a molecule in the DFT code, from several shapes and spins (5 atoms): 919 s on 8 vCPUs (Intel Xeon).", "starts for a second search with the learned potential PET-MAD and D3(BJ), 2 runs (72 atoms): 197 to 209 s each on 8 vCPUs (AMD EPYC).", "searches for saddles and their ends with a learned potential, and not DFT, 5 runs (72 atoms): 2 to 27 s each on one shared H100.", "single points on a second search's paths with the learned potential PET-MAD and D3(BJ), 2 runs (72 atoms): 52 to 55 s each on 4 vCPUs (AMD EPYC).", "search for the step's paths with the learned potential PET-MAD and D3(BJ), 2 runs (72 atoms): 815 to 1,094 s each on 16 vCPUs (AMD EPYC).", "r²SCAN+rVV10 search for saddles and their ends in the DFT code, with the learned potential PET-MAD choosing the steps (72 atoms): 3,193 s on 16 vCPUs (Intel Xeon).", "relaxations with the learned potential PET-MAD and D3(BJ) (67 atoms): 116 s on 8 vCPUs (Intel Xeon).", "r²SCAN+rVV10 relaxation of a molecule in the DFT code, with the learned potential PET-MAD choosing the steps, 2 runs (5 atoms): 36 to 49 s each on 16 vCPUs (AMD EPYC, Intel Xeon).", "r²SCAN+rVV10 single point of a molecule in the DFT code, with a search for lower electronic states, 2 runs (5 atoms): 28 to 50 s each on 16 vCPUs (AMD EPYC, Intel Xeon).", "rev-vdW-DF2 single point of a molecule in the DFT code, with a search for lower electronic states (5 atoms): 27 s on 16 vCPUs (Intel Xeon).", "RPBE single point of a molecule in the DFT code, with a search for lower electronic states (5 atoms): 26 s on 16 vCPUs (Intel Xeon).", "rev-vdW-DF2 single point, with a search for lower electronic states, 2 runs (72 atoms): 578 to 689 s each on 16 vCPUs (AMD EPYC 9755, Intel Xeon).", "RPBE single point, with a search for lower electronic states, 2 runs (72 atoms): 614 to 694 s each on 16 vCPUs (AMD EPYC 9755, Intel Xeon).", "rev-vdW-DF2 single points on 3 structures in the DFT code, with a search for lower electronic states (72 atoms): 5,423 s on 16 vCPUs (Intel Xeon).", "RPBE single points on 3 structures in the DFT code, with a search for lower electronic states (72 atoms): 2,216 s on 16 vCPUs (Intel Xeon).", "r²SCAN+rVV10 force constants by finite differences in the DFT code, 5 runs (5 to 72 atoms): 192 to 3,032 s each on 16 vCPUs (AMD EPYC, Intel Xeon).", "search for paths from an adatom's other sides with the learned potential PET-MAD and D3(BJ) (72 atoms): 246 s on 16 vCPUs (Intel Xeon).", "relaxations with a learned potential, and not DFT (72 atoms): 1 s on one shared H100."]}